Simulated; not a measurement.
{"material": "amorphous Hf₀.₆Y₀.₄O₁.₈ on GaN", "family": "amorphous insulators on GaN and silicon carbide", "design": {"channel": "GaN", "host": "Hf", "guest": "Y", "share": 0.4, "nitrogen": 0}, "what": "band alignment of amorphous Hf₀.₆Y₀.₄O₁.₈ on GaN(0001)", "method": "The line-up is the mean of 10 stacks in r²SCAN, and the insulator's edges are the median of 6 vibrating cells in dielectric-dependent PBE0. All were quenched with the learned potential PET-MAD. The channel's edges are HSE06's, with spin–orbit coupling. The code is our DFT code, but for the channel's lattice and spin–orbit shift and the permittivity, which are VASP's. The interfaces are abrupt, with no interlayer. A stack has a gap if r²SCAN gives it over 0.3 eV at its one k-point. The others are averaged in, and the barriers are unsound if they are the majority. The optical permittivity is from r²SCAN in VASP.", "check_against_measurements": {"summary": "Barriers for holes were compared with 18 photoemission values from three groups, mostly of simple oxides on GaN. A change of insulator within one group's values was 0.63 eV off, against 1.03 eV for predicting no change, but among the metal oxides alone it was hardly better than predicting no change. Barriers for electrons failed the same check (1.6 eV off, no better than no change), and oxynitrides, the interface's own dipole and the other properties are unchecked.", "properties": {"barrier for holes": {"bar": "missed, with an error in a change of 0.63 eV, where 0.5 was allowed and predicting no change gives 1.03", "least_change_taken_as_resolved": "0.65 eV"}}, "failed": {"barrier for electrons": "an error in a change of 1.63 eV, against a bar of 0.50 and 1.60 for predicting no change"}}, "known_limit": "Against 12 measured cases on GaN and SiC, ten of this method's conduction edges were within about 0.8 eV, as often high as low. MgO's was about 3 eV too low, and that of an oxide of Al and Ti 1.5 eV too high. So a change in the barrier for electrons between insulators was no better than predicting none.", "caveats": ["By our own rule, a cell is partly crystallised if its cations' strongest Bragg peak is over half a perfect crystal's. Glassy ones have 0.15 to 0.4 of it, and some lie between.", "The hybrid's gaps of these glasses can miss those of real films by about 2 eV either way. Silica's is 9.9 eV against a measured 8.9 (Afanas'ev and Stesmans, 2000), and MgO's barriers on GaN are 2.3 eV for holes and 0.1 for electrons, against a measured 1.2 and 2.8 (Supardan and colleagues, 2019)."], "against_photoemission": "This very pair wasn't compared. In the check's HfO₂ on GaN, the barrier for holes is 0.31 eV above the median of 2 series of measurements (whose values span 1.3 eV). This design may miss by another amount.", "percent_of_stacks_with_a_gap": 100.0, "channel_gap_ev": 3.154, "values": {"electron_barrier_ev": 1.65, "hole_barrier_ev": 1.42, "insulator_gap_ev": 6.225, "density_g_cm3": 7.385, "optical_permittivity": 3.933}, "standard_errors_of_sampling": {"electron_barrier_ev": 0.082, "hole_barrier_ev": 0.074, "insulator_gap_ev": 0.034, "density_g_cm3": 0.122, "optical_permittivity": 0.044}, "partly_crystallised_but_counted_with_the_rest": {"stacks": "0 of 10", "cells_of_the_glass": "0 of 6"}, "definitions": "The barrier for holes is the channel's valence edge less the insulator's, and that for electrons is the insulator's conduction edge less the channel's. By our own rule, the glass's valence edge passes over one filled level for every 20 anions, which in oxides usually puts it 0.2 to 0.7 eV under the highest, and with nitrogen can put it further. Its conduction edge passes over up to as many empty levels that are spread over fewer than ten atoms.", "run_times": ["r²SCAN and HSE06 on the channel's crystal in our DFT code (4 atoms): 11 s on 16 vCPUs (Intel Xeon).", "melt, quench and vibrations of the glass with PET-MAD, 6 runs (98 atoms): 840 to 2,574 s each on 4 vCPUs (AMD EPYC, Intel Xeon).", "r²SCAN relaxation of the glass in our DFT code, 6 runs (98 atoms): 110 to 1,325 s each on 16 vCPUs (AMD EPYC, Intel Xeon).", "levels of the glass in our DFT code, once with HSE06 and twice with dielectric-dependent PBE0, 6 runs (98 atoms): 412 to 1,794 s each on 16 vCPUs (AMD EPYC, Intel Xeon).", "melt and quench of the insulator on the channel with PET-MAD, 10 runs (275 atoms): 1,444 to 4,737 s each on 16 vCPUs (AMD EPYC).", "r²SCAN relaxation of the stack in our DFT code, 10 runs (365 atoms): 438 to 1,143 s each on 16 vCPUs (AMD EPYC, Intel Xeon)."]}